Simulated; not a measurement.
{"formula": "Sr8As2P3", "space_group": "Cmmm", "property": "plasma frequency and Fermi velocity", "method": {"name": "r²SCAN+rVV10", "program": "The DFT code and BoltzTraP2 26.3.1", "known_error": "In our tests on 28 metals, its plasma frequencies missed the measured ones by 13% in the median and were mostly too high, most of all in the magnets Fe and FeSn, at 1.7 and 2.6 times the measured."}, "notes": ["BoltzTraP2 interpolated the bands from 593 irreducible k-points. The sums over the Fermi surface are at 300 K, without spin–orbit coupling. The plasma frequency is Drude's, unscreened. All electrons are taken to have one mean free path λ, which isn't calculated. Correlations that make electrons heavier are left out.", "These are the figures of the magnetic order that is given, and can change much with that order."], "caution": "Some of these results are doubtful; see the notes after them.", "values": {"plasma_frequency_eV": 1.39, "rms_fermi_velocity_1e5_m_per_s": 3.52, "resistivity_times_mean_free_path_1e-16_ohm_m2": 96.2, "lowest_plasma_frequency_eV": 1.31, "highest_plasma_frequency_eV": 1.45, "resistivity_times_mean_free_path_along_best_axis_1e-16_ohm_m2": 86.9, "resistivity_times_mean_free_path_along_worst_axis_1e-16_ohm_m2": 115, "spin_polarisation_of_current_percent": 52}, "structure": {"cell": {"a": 10.567, "b": 14.907, "c": 5.207}, "sites": [["Sr", "4i", 0, 0.1255, 0], ["Sr", "4i", 0, 0.3875, 0], ["Sr", "8q", 0.2344, 0.3803, 0.5], ["As", "4j", 0, 0.237, 0.5], ["P", "2c", 0.5, 0, 0.5], ["P", "4g", 0.2256, 0, 0]], "relaxed_in": "r²SCAN+rVV10", "starting_structure": "a calculated one from the Alexandria database"}, "ground_state": {"method": "r²SCAN+rVV10", "program": "dft", "energy_above_hull_meV_per_atom": 77, "magnetic_order": "ferromagnetic", "kind_of_order_is_decided_in_this_method": false}, "notes_on_the_results": {"notes": ["The plasma frequency is 1.45 eV along a, 1.41 along c and 1.31 along b, with a root mean square of 1.39.", "The resistivity times λ is 86.9 × 10⁻¹⁶ Ω m² along a, 91.1 along c and 115 along b, with a harmonic mean of 96.2.", "The mean plasma frequency is 1.21 eV for the majority spin and 0.68 eV for the minority spin, which add in squares. In these sums the two spins have 0.13 and 0.06 states per eV and atom, with root-mean-square velocities of 3.73 and 3.03 × 10⁵ m/s. With one relaxation time, the current's spin polarisation is 52%, in favour of the majority spin.", "In this method it has few carriers, whose number rests on a slight overlap of the bands, so these figures are only rough.", "The remaining notes are on the crystal's structure and ground state.", "The magnetic order is undecided, since no order with opposed spins was tried. DFT often gives a metal weak moments that the real one lacks, so this one's may not be real."]}, "run_times": {"this_property": ["r²SCAN+rVV10 single point with band energies, 7 runs (13 atoms, 240 k-points, spin-polarised): from 27 s (bands at 45 k-points) to 79 s (bands at 320 k-points) on 16 vCPUs (AMD EPYC), summing to 6.8 min.", "BoltzTraP2, band interpolation and Boltzmann transport, 4 runs (13 atoms): from 3 s (4 bands, 45 irreducible k-points) to 3 s (5 bands, 593 irreducible k-points) on 4 vCPUs (AMD EPYC), summing to 12 s.", "Together these used 1.8 vCPU-hours."]}}